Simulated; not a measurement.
{"formula": "ScHfPt2", "space_group": "Cmcm", "property": "orbital make-up of the electronic states", "method": {"name": "r²SCAN, with Löwdin's projections of the states", "program": "our DFT code", "known_error": "In our tests on 61 crystals, our DFT code and VASP agreed within 0.05 eV on a centre and 1 point on a share nine times in ten, but another choice of orbitals often changes a share by 10 to 60% of itself, and typically moves a centre by 0.1 eV, or by 0.3 for an early metal's d and 0.7 for a metal's p."}, "notes": ["Our DFT code projects the states on free atoms' orbitals, made orthogonal by Löwdin's method, and our own script averages over energy, so counts and shares are approximate.", "A shell's centre is the mean energy of the middle 80% of its filled states, over all its element's atoms, and its marks are the means around their 10% and 90% points. Its count includes its share of the bonds, so a formally empty shell has one too.", "Energies are from the Fermi level, and states are counted down to −12 eV, or −17 for Sc 3d and Hf 5d. A shell may have gaps between its marks, so its centre is a mean and needn't be a level. Weight in a distant band can pull a mark far out, and the centre too.", "Densities of states are of both spins, and are converged to about 5%, except beside narrow peaks and in dips. Those at the Fermi level are averaged over about 0.1 eV, so beside a steep edge they take in its tail.", "The rest of the states lies in shells that aren't named, such as most elements' outer s, or in no orbital, as between the atoms. Most metals' empty p shells aren't projected on, so their neighbours' counts and shares take in part of that weight.", "The d shell of Sc is wide enough to take in part of the neighbours' states, so its weight in the filled states and at the Fermi level can be too high.", "These states are calculated without spin–orbit coupling, which would split Hf 5d and Pt 5d."], "structure": {"cell": {"a": 3.508, "b": 19.263, "c": 4.297}, "sites": [["Sc", "4c", 0, 0.0585, 0.25], ["Hf", "4c", 0, 0.8074, 0.25], ["Pt", "4c", 0, 0.4397, 0.25], ["Pt", "4c", 0, 0.6683, 0.25]], "relaxed_in": "r²SCAN", "starting_structure": "a calculated one from the Alexandria database"}, "values": {"filled_shells": {"Sc 3d": {"electrons_per_atom": 1.8, "centre_eV": -3.18, "lower_mark_eV": -5.6, "upper_mark_eV": -0.5}, "Hf 5d": {"electrons_per_atom": 2.9, "centre_eV": -3.18, "lower_mark_eV": -5.7, "upper_mark_eV": -0.6}, "Pt 5d": {"electrons_per_atom": 8.9, "centre_eV": -4.2, "lower_mark_eV": -5.5, "upper_mark_eV": -2.7}}, "states_at_the_fermi_level_per_eV_per_atom": 0.5, "mean_states_per_eV_per_atom_in_ranges_from_the_fermi_level": {"−1.5 to 0 eV": 0.44, "−0.3 to 0 eV": 0.38, "0 to 0.3 eV": 0.52, "0 to 1.5 eV": 0.88}, "shares_at_the_fermi_level_percent": {"Hf 5d": 32, "Sc 3d": 24, "Pt 5d": 15, "the rest": 29}, "states_at_the_fermi_level_per_eV_per_atom_of_its_element": {"Sc 3d": 0.48, "Hf 5d": 0.63, "Pt 5d": 0.15}}, "ground_state": {"method": "r²SCAN", "program": "our DFT code", "energy_above_hull_meV_per_atom": 33, "magnetic_order": "none"}, "notes_on_the_results": {"notes": ["Within 1.5 eV of the Fermi level the density of states, per eV and atom and averaged over about 0.1 eV, is highest (1.14) at the upper end of that range. Within 1.5 eV of the Fermi level it is lowest (0.26) at the lower end of that range."]}, "run_times": {"this_property": ["Our DFT code, r²SCAN single point with density of states (8 atoms, 800 k-points, 5,415-point k-mesh for the density of states): 61 s on 16 vCPUs (AMD EPYC)."]}}